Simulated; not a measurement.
{"formula": "Rh2IrZn", "space_group": "P4/mmm", "property": "optical response and colour of a metal", "method": {"name": "r²SCAN", "program": "dft", "known_error": "In our tests on 21 metals, its reflectance near 633 nm missed the measured one by 4 percentage points in the median, but by 19 to 28 in copper, TiN and AuAl₂, and in an earlier test by 38 in VN."}, "notes": ["The spectrum is that of independent particles, without local fields or spin–orbit coupling. The free electrons' damping isn't calculated, but taken as 0.1 eV. The transitions between bands are smeared by 0.1 eV, and their lifetimes, which would smooth peaks and dips, are left out.", "A reflectance is a flat surface's at normal incidence, and the colour is that of its mirror reflection in daylight. They and ε are means over polarisations. The film is free-standing and has that mean ε, and the sunlight is AM1.5G. The sphere is far smaller than the wavelength, and a value for a range is a mean over photon energy.", "The lowest plasmon is taken as the first energy at which ε₁ rises through zero with an ε₂ under 2, or under 5 if that zero is sharp."], "structure": {"cell": {"a": 2.728, "c": 7.38}, "sites": [["Rh", "2g", 0, 0, 0.2509], ["Ir", "1c", 0.5, 0.5, 0], ["Zn", "1d", 0.5, 0.5, 0.5]], "relaxed_in": "r²SCAN", "starting_structure": "a calculated one from the Alexandria database"}, "values": {"unscreened_plasma_energy_of_free_electrons_eV": 6.21, "least_unscreened_plasma_energy_over_polarisations_eV": 5.23, "polarisation_of_plasmon_and_onset": "across c", "lowest_plasmon_eV": null, "interband_onset_eV": null, "reflectance_percent": {"450 nm": 70, "550 nm": 73, "633 nm": 70, "650 nm": 69}, "permittivity_at_633_nm": {"ε1": -13, "ε2": 38}, "interband_ε2": {"0.5 eV": 111, "0.75 eV": 96, "1 eV": 71, "1.25 eV": 56, "1.5 eV": 42, "2 eV": 37, "3 eV": 17, "5 eV": 5.9}, "plasmonic_quality_−ε1/ε2_at_633_nm": 0.33, "colour_CIELAB": {"L*": 88, "a*": -2, "b*": 1, "C*": 2}, "sunlight_absorbed_by_an_opaque_piece_percent": 26, "daylight_through_a_10_nm_film_percent": 11, "width_of_hyperbolic_range_eV": 0.0, "absorption_of_a_small_sphere_in_water_um2_per_um3": {"400 to 700 nm": 8.8, "700 to 1350 nm": 2.6}, "mean_interband_ε2_from_800_to_2500_nm": 76}, "ground_state": {"method": "r²SCAN", "program": "dft", "energy_above_hull_meV_per_atom": 46, "magnetic_order": "none"}, "notes_on_the_results": {"notes": ["The free electrons' plasma energy is 6.21 eV (6.7 across c and 5.2 along c). The plasmon is given for light polarised across c, where the crystal conducts best. That polarisation's ε₁ first rises through zero at 10.92 eV, but with an ε₂ of 2.6 that is too damped to count as a plasmon. With such a loss a zero counts only if its width is under a fifth of its energy, and this one's width is 4.59 eV. That polarisation has no plasmon up to 24 eV.", "Up to 8 eV, the mean ε₂ of the transitions between bands has a local peak of 130 at 0.6 eV. For light polarised across c, the ε₂ of the transitions between bands is already over 1 at 0.3 eV, the lowest energy that is looked at, so no onset is given.", "At 633 nm, depending on the polarisation, it reflects 71% across c and 67% along c, a contrast of 4 points.", "The absorption of a small sphere of it in water has no strong, clear peak between 0.5 and 5 eV, but rises to 86 μm² per μm³ by 5 eV. The sphere's plasmon needs ε₁ near −3.5 and a small ε₂.", "From 0.47 eV to 0.60 eV, ε₁ is negative for one polarisation and positive for another. But to count as hyperbolic it has to be larger in size than ε₂ in both, and no such range is 0.05 eV wide. Within that stretch it comes nearest at 0.52 eV, where ε is −79 + 143i across c and 17 + 143i along c."]}, "run_times": {"this_property": ["r²SCAN single point with independent-particle optics (4 atoms, 968 k-points, 484-point k-mesh for the optics, 66 bands, k·p interpolation between the k-points): 35 s on 4 vCPUs (AMD EPYC)."]}}